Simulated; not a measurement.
{"formula": "NdNi2In", "space_group": "Pmma", "property": "surface energy and work function", "of": {"face": "(1 0 0)", "terminations": ["NdNiIn, with Ni at 1.29 Å beneath it as cut", "Ni, with NdNiIn at 1.29 Å beneath it as cut"]}, "method": {"name": "r²SCAN on a slab", "program": "our DFT code", "known_error": "In our r²SCAN tests, work functions were 0.2 eV too low on average and up to 0.7 (37 faces of 16 crystals), and five elements' mean surface energies within 21% of measurement; compounds' are untested."}, "notes": ["The slab has no spin, so any moment that Ni would take up at the face is left out.", "The surface stress is rough: in our test on one face of a metal, it went from 0.8 to 1.9 N/m with the mesh and the thickness.", "The slab's two sides differ, so its energy and stress are their means, and any pair of numbers is in the order of the terminations.", "The slab is bare and stoichiometric. A learned potential (PET-OMat) chose its cut and starting positions, from which r²SCAN relaxed it, with its middle held. A reconstruction may have been missed, and no other thickness was tried.", "The remaining notes are on the crystal's structure and ground state.", "Nd is calculated as trivalent, with its 4f electrons held in the core, so their moment and levels are left out. Its PAW file is pslibrary's, regenerated with an added f projector that was set by agreement with VASP."], "values": {"mean_surface_energy_J_per_m2": 1.39, "work_function_eV": [3.37, 3.89], "mean_tensile_surface_stress_averaged_over_directions_N_per_m": 1.0, "outer_atoms_move_out_from_slab_middle_A": [{"Nd": -0.01, "Ni": -0.3, "In": 0.22}, {"Ni": -0.39}]}, "structure": {"cell": {"a": 5.172, "b": 4.051, "c": 7.104}, "sites": [["Nd", "2e", 0.25, 0, 0.2748], ["Ni", "2b", 0, 0.5, 0], ["Ni", "2e", 0.25, 0, 0.895], ["In", "2f", 0.25, 0.5, 0.6603]], "relaxed_in": "r²SCAN", "starting_structure": "a calculated one from the Materials Project", "slab": {"atoms": 24, "thickness_A": 15.5, "surface_cell": {"a": 4.05, "b": 7.1, "gamma": 90.0}}}, "ground_state": {"method": "r²SCAN", "program": "our DFT code", "energy_above_hull_meV_per_atom": 0, "magnetic_order_without_4f_moments": "none"}, "notes_on_the_results": {"notes": ["The cut breaks 13.9 Nd–In (3.32 Å), 13.9 Nd–Ni (2.85 to 3.10 Å), 13.9 Ni–Ni (2.52 to 2.99 Å) and 3.5 Ni–In (2.74 Å) bonds per nm², for the two new faces together.", "Another cut of this face gives 1.38 J/m²."]}, "run_times": {"this_property": ["The learned potential PET-OMat, first guess at the structure, which DFT may not use (8 atoms): 8 s on 4 vCPUs (AMD EPYC).", "The learned potential PET-OMat, screening and relaxations of candidate slabs, 3 runs (at most 112 atoms): from 36 s (1 face) to 2.3 min (12 faces) on 16 vCPUs, summing to 3.6 min.", "Our DFT code, r²SCAN relaxation in a fixed cell (16 atoms, 63 k-points, cell with vacuum, 4 steps): 13 s on 16 vCPUs (AMD EPYC).", "Our DFT code, r²SCAN single point, 2 runs: 23 s (16 atoms, 154 k-points, cell with vacuum) and 36 s (8 atoms, 1,540 k-points) on 16 vCPUs (AMD EPYC).", "Our DFT code, r²SCAN relaxation in a fixed cell, 3 runs (cell with vacuum): from 1.7 min (48 atoms, 30 k-points, 4 steps) to 1.8 min (24 atoms, 45 k-points, 5 steps) on 16 vCPUs (Intel Xeon), summing to 5.3 min.", "Our DFT code, r²SCAN single point, 6 runs: from 23 s (8 atoms, 1,456 k-points) to 3.2 min (48 atoms, 56 k-points, cell with vacuum) on 16 vCPUs (Intel Xeon), summing to 8.5 min.", "Together these used 5.0 vCPU-hours.", "These runs were for 4 cuts of its faces together."]}}